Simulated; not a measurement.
{"formula": "Tb3CuSiSe7", "space_group": "P6_3", "property": "band gap under pressure", "method": {"name": "r²SCAN, from cells of slightly less and more volume with the shape and atoms relaxed, at 0 K", "program": "our DFT code", "known_error": "In our tests of r²SCAN on nine mostly stiff crystals without moments, the gap's dE/d ln V was on average 1.0 eV from the measured one and its dE/dP 7 meV per GPa, though a soft crystal's error per GPa can be many times that; none of those tests used our PAW files with 4f in the core."}, "notes": ["With 4f held in the core, the band edges are those of the other electrons, and the real crystal may have a 4f level between them.", "The remaining notes are on the crystal's structure and ground state.", "Tb is calculated as trivalent, with its 4f electrons held in the core, so their moment and levels are left out. Its PAW file is pslibrary's, regenerated with an added f projector that was set by agreement with VASP.", "r²SCAN puts Cu's and Ag's filled d levels too high, so such a compound's gap is typically 0.6 to 1.1 eV too narrow, and can close."], "values": {"gap_slope_with_pressure_meV_per_GPa": -45.7, "gap_slope_with_log_volume_eV": 2.79, "least_direct_gap_slope_with_log_volume_eV": 2.22, "hydrostatic_bulk_modulus_GPa": 61.0}, "structure": {"cell": {"a": 10.329, "c": 6.017}, "sites": [["Tb", "6c", 0.1328, 0.3562, 0], ["Cu", "2a", 0, 0, 0.452], ["Si", "2b", "1/3", "2/3", 0.5903], ["Se", "2b", "1/3", "2/3", 0.2162], ["Se", "6c", 0.0985, 0.2595, 0.468], ["Se", "6c", 0.1017, 0.5794, 0.7425]], "relaxed_in": "r²SCAN", "starting_structure": "a calculated one from the Materials Project"}, "ground_state": {"method": "r²SCAN", "program": "our DFT code", "energy_above_hull_meV_per_atom": 0, "band_gap_eV": 1.82, "magnetic_order_without_4f_moments": "none"}, "notes_on_the_results": {"notes": ["With 2% less and more volume (steps of 0.02 in ln V), and the shape and atoms relaxed, the pressure changes by +1.30 and −1.14 GPa, which is a bulk modulus of 61.0 GPa. Each 1% of volume changes a by 0.25% and c by 0.51%.", "The r²SCAN gap changes by −54 meV when squeezed and by +58 meV when stretched, so dE/d ln V is 2.79 eV and dE/dP is −45.7 meV per GPa.", "The least direct gap changes by −42 meV when squeezed and by +47 meV when stretched, so its dE/d ln V is 2.22 eV and its dE/dP is −36.5 meV per GPa."]}, "run_times": {"this_property": ["Our DFT code, r²SCAN relaxation in a fixed cell, 7 runs (24 atoms, 96 k-points): from 22 s (1 step) to 99 s (5 steps) on 16 vCPUs, summing to 6.2 min.", "Our DFT code, r²SCAN single point with band energies, 3 runs (24 atoms, 36 k-points, bands at 36 k-points): 27 to 38 s each on 16 vCPUs (AMD EPYC), summing to 96 s.", "Together these used 2.1 vCPU-hours."]}}